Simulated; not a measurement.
{"formula": "TaW3", "space_group": "P2/m", "property": "phonon spectrum", "method": {"name": "harmonic phonons by finite displacements in r²SCAN", "program": "The DFT code for the forces and phonopy 4.13 for the interpolation, with our own scripts for the force constants and sums", "known_error": "In our tests on crystals that r²SCAN makes metals without moments, the entropy at 298 K was typically 2% from the measured one and at worst 13% too low (13 crystals), the highest optical frequency at Γ, without any longitudinal shift, typically 4% and at worst 14% (14), and the zone's boundary wasn't tested."}, "notes": ["The force constants are from frozen waves at 10 distinct wavevectors, on a superlattice that is at least 10 Å across.", "The electrons are smeared by 0.15 eV, which weakens any anomaly that comes from the Fermi surface.", "The sums over the modes are given whether or not the crystal survives to each temperature, and leave out anharmonicity, thermal expansion and the electrons' part.", "The k-points can move a metal's low modes far: in our tests a denser mesh raised one by half in one metal, and made a large imaginary one real in another.", "An instability that the Fermi surface causes between the calculated wavevectors could be missed, as could a weak one to a uniform strain.", "The Debye temperature is that of a Debye spectrum with the same mean frequency, and can lie far from the usual one, which rests on the sound waves.", "The dispersion's lines are in the reciprocal axes of the conventional cell, and run from Γ up to the wave that doubles the primitive cell. A point with * is interpolated, which is least sure for the lowest branches, and can make a real mode imaginary.", "Wavevectors q are in the reciprocal axes of the conventional cell.", "The values leave out spin–orbit coupling."], "caution": "The crystal's structure or ground state is in some doubt; see the notes after the results.", "values": {"has_imaginary_modes": false, "highest_frequency_cm-1": 227, "optical_frequencies_at_gamma_cm-1": [150, 153, 155, 159, 159, 168, 193, 207, 210], "frequencies_at_zone_boundary_cm-1": {"q = (0, 0, 1/2)": [86, 89, 89, 91, 141, 146, 160, 165, 178, 184, 196, 206], "q = (0, 1/2, 0)": [93, 98, 104, 105, 145, 152, 153, 161, 163, 169, 208, 215], "q = (0, 1/2, 1/2)": [125, 127, 128, 130, 131, 132, 134, 139, 186, 186, 194, 197], "q = (1/2, 0, 1/2)": [143, 149, 150, 158, 159, 167, 190, 193, 196, 208, 211, 226], "q = (1/2, 1/2, 1/2)": [144, 148, 151, 161, 163, 180, 183, 184, 198, 207, 209, 227], "q = (1/2, 0, 0)": [148, 150, 154, 155, 176, 176, 177, 186, 192, 199, 201, 225], "q = (1/2, 1/2, 0)": [152, 153, 158, 167, 169, 174, 175, 178, 199, 200, 203, 227]}, "dispersion_cm-1": {"(ζ, 0, 0)": {"ζ = 0": [0, 0, 0, 150, 153, 155, 159, 159, 168, 193, 207, 210], "ζ = 1/8*": [41, 44, 75, 151, 158, 160, 162, 163, 169, 195, 208, 210], "ζ = 1/4*": [84, 87, 137, 160, 163, 168, 170, 172, 178, 197, 208, 213], "ζ = 3/8*": [123, 126, 161, 168, 171, 172, 174, 180, 189, 199, 205, 217], "ζ = 1/2": [148, 150, 154, 155, 176, 176, 177, 186, 192, 199, 201, 225]}, "(0, ζ, 0)": {"ζ = 0": [0, 0, 0, 150, 153, 155, 159, 159, 168, 193, 207, 210], "ζ = 1/8*": [22, 28, 48, 148, 153, 153, 155, 157, 169, 195, 208, 208], "ζ = 1/4*": [45, 55, 92, 139, 140, 151, 153, 154, 169, 197, 204, 211], "ζ = 3/8*": [70, 81, 120, 124, 131, 147, 152, 154, 169, 184, 207, 214], "ζ = 1/2": [93, 98, 104, 105, 145, 152, 153, 161, 163, 169, 208, 215]}, "(0, 0, ζ)": {"ζ = 0": [0, 0, 0, 150, 153, 155, 159, 159, 168, 193, 207, 210], "ζ = 1/8*": [22, 22, 41, 142, 148, 153, 160, 161, 177, 190, 204, 210], "ζ = 1/4*": [44, 45, 79, 127, 130, 155, 164, 165, 182, 187, 198, 209], "ζ = 3/8*": [67, 67, 109, 110, 114, 158, 165, 166, 173, 190, 193, 207], "ζ = 1/2": [86, 89, 89, 91, 141, 146, 160, 165, 178, 184, 196, 206]}}, "density_of_states": {"bin_width_cm-1": 20, "percent_of_modes": [0, 0, 1, 2, 3, 6, 10, 22, 22, 15, 17, 2]}, "mean_frequency_cm-1": 163, "mean_frequency_by_element_cm-1": {"Ta": 167, "W": 161}, "debye_temperature_of_the_mean_frequency_K": 312, "widest_gap_cm-1": 0, "zero_point_energy_meV_per_atom": 30.2, "vibrational_free_energy_meV_per_atom": {"50 K": 30, "100 K": 27, "200 K": 9, "298 K": -19, "600 K": -150, "1000 K": -384}, "vibrational_entropy_J_per_K_mol_atoms": {"50 K": 2.1, "100 K": 9.8, "200 K": 23.3, "298 K": 32.5, "600 K": 49.5, "1000 K": 62.1}, "isochoric_heat_capacity_J_per_K_mol_atoms": {"50 K": 5.9, "100 K": 16.1, "200 K": 22.2, "298 K": 23.6, "600 K": 24.6, "1000 K": 24.8}, "isochoric_specific_heat_at_298_K_J_per_g_K": 0.129, "mean_on_site_force_constant_N_per_m": {"Ta": 316, "W": 294}, "rms_displacement_along_one_axis_at_298_K_Å": {"Ta": 0.047, "W": 0.047}, "rms_displacement_along_one_axis_at_0_K_Å": {"Ta": 0.025, "W": 0.025}, "rms_displacement_by_axis_at_298_K_Å": {"Ta": {"a": 0.046, "b": 0.047, "c": 0.047}, "W": {"a": 0.048, "b": 0.047, "c": 0.047}}}, "structure": {"cell": {"a": 2.774, "b": 4.513, "c": 5.293, "beta": 100.1}, "sites": [["Ta", "1a", 0, 0, 0], ["W", "1g", 0.5, 0, 0.5], ["W", "2n", 0.2549, 0.5, 0.7485]], "relaxed_in": "r²SCAN", "starting_structure": "a calculated one from the Alexandria database"}, "ground_state": {"method": "r²SCAN", "program": "dft", "energy_above_hull_meV_per_atom": 19, "magnetic_order": "none"}, "notes_on_the_results": {"notes": ["The zone's boundary is listed only where a wave doubles the cell. The softest mode there has 51% of its kinetic energy on W and 49% on Ta, and moves the atoms mostly along b. Ta moves furthest.", "The spectrum has no gap wider than 6 cm⁻¹.", "The remaining notes are on the crystal's structure and ground state.", "Another structure of this formula, one from OQMD in space group Immm, lies 14 meV per atom below the crystal."]}, "run_times": {"this_property": ["r²SCAN single point, 58 runs: from 15 s (4 atoms, 2,560 k-points) to 3.1 min (16 atoms, 640 k-points) on 16 vCPUs (Intel Xeon), summing to 75 min.", "phonopy, phonon spectrum and thermal properties from given force constants (4 atoms): 1 s on 4 vCPUs (Intel Xeon).", "phonopy, phonon density of states from given force constants (4 atoms): 1 s on 4 vCPUs (Intel Xeon).", "phonopy, phonon dispersion from given force constants (4 atoms): 2 s on 4 vCPUs (Intel Xeon).", "Together these used 20 vCPU-hours."]}}